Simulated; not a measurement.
{"stack_from_the_bottom_up": "Cu(111) | about 7.5 O atoms per nm² | Cu(111)", "subject": "The electrical resistance and the adhesion of a join that holds foreign atoms, such as an etch, a precursor or the air leaves, as at the floor of a via in a chip's wiring.", "series": ["Conductors on both sides of about 7.5 O atoms per nm² (what changes is the conductor)", "Cu(111) | about 7.5 O atoms per nm² | another conductor (what changes is that conductor, and with it the match of the lattices)", "O between two crystals of Cu(111) (what changes is its amount)", "About 7.5 foreign atoms per nm² between two crystals of Cu(111) (what changes is their element)"], "method": {"structure": "Plane-wave PAW r²SCAN in our DFT code, at 0 K, with a smooth cutoff centred on 540 eV and no spin–orbit coupling. The slab has 125 atoms and 66 Å², with vacuum beyond it and a dipole correction. Its crystals share one plane lattice, at which each bulk was relaxed along the normal. Each lead's outer planes keep that bulk's spacing, and the upper ones move as one block. The rest was relaxed with 12 k-points in the plane and 0.2 eV of Gaussian smearing, without spin.", "search": "The learned potentials PET-MAD-XS and PET-MAD proposed forms, in 720 relaxations and short anneals. Those varied each crystal's translation and twin, the foreign atoms' places, and the number of each lead's atoms at its face (by whole formula units), which come from or go to its bulk. 4 of 4 independent searches ended within 0.01 J/m² of PET-MAD's lowest. r²SCAN relaxed 15 forms, and the lowest that kept both leads' crystals whole is given. The faces, their orientation and the repeat were chosen, and the foreign atoms were kept at the join and from forming a gas's molecules, so their loss wasn't tried.", "resistance": "Landauer transmission at zero bias between two semi-infinite perfect crystals, from plane-wave PAW DFT in our DFT code, in r²SCAN, PBEsol and LAK (the meta-GGA of Lebeda, Aschebrock and Kümmel), all on one structure. The junction's potential comes from a slab of 245 atoms, with about 15 Å or more of each crystal, k-points that span 38 Å or more, a Gaussian smearing of 0.1 eV and no search for lower electronic states. Each crystal's potential comes from a bulk run of its own. The plane waves fade out smoothly around 540 eV in r²SCAN, 510 eV in PBEsol and 570 eV in LAK. The conductance per area, G, is averaged over the electrons' energies at 300 K, with the atoms at rest, and is summed over 74 inequivalent k-points in r²SCAN, on a fixed mesh of 12×12. With G₁ and G₂ the perfect crystals' ballistic conductances, the specific resistance is 1/G − (1/G₁ + 1/G₂)/2, a formula that takes the arriving electrons' directions to be randomised. 1 fΩ m² is 10⁻¹⁵ Ω m².", "adhesion": "The work of separation is the least that was found for a cut at the join, with the foreign atoms free to take any place on either face, so a fast crack may need more. The leads' atoms only relax after each such move, though that can rebuild a face. None comes from or goes to the bulk on parting, so the faces keep any vacancies of the join. The potentials relaxed 1,062 partings, and r²SCAN their best 6. Those came from two independent searches, whose works agreed within 0.01 J/m². They tried other places for the foreign atoms only in cuts that ran among them or within about a plane of the nearest, though then from any depth, and only relaxed the other cuts. Each half keeps the stack's plane lattice, and was shaken and relaxed by r²SCAN, with no other search for reconstructions. The energies are single points with 28 k-points and 0.15 eV of smearing, extrapolated to none, each with a search for lower electronic states, which tries other magnetic orders in r²SCAN only. PBEsol and RPBE use r²SCAN's structures, scaled evenly to their own mean volume of the two leads."}, "checks_and_errors": {"resistance": "This method missed its lab check. On sharp joins of 27 pairs of elemental metals, the main method differed from the resistances measured in cold, mostly sputtered multilayers by a factor of 1.8 on average, with 16 too high, and several off by over threefold. A magnet counted by a quarter of the sum of its two spins' resistances. Without the 4 pairs that mix most in those samples the mean factor was 1.6. Where two pairs' measurements differ by over 75%, it ordered them rightly 83% of the time. Through a layer of h-BN it was many orders of magnitude under the one measurement, whose transferred sheet may not have been in clean contact. We found no usable measurement for a conducting liner, a residue or a compound's join. As a second code, SIESTA with TBtrans repeated 88 of our smaller junctions in PBEsol, on the same structures and by the same formula. Of those, 53 had a liner or residue, and 81 were drawn at random. It gave no result on 2 more. It hadn't finished 2 more. Our DFT code's whole resistance differed from SIESTA's by a median 1.9%, and by at most 17%.", "adhesion": "Works of adhesion missed our lab check, on 12 similar pairs, nearly all with Cu. Clean cells at 0 K differed from the measurements, most of which were made hot, by 99% of their size on average (10 too high).", "our_tests_of_these_stacks": "In 12 stacks, longer leads with refined k-points moved the resistance by under 4%, but by 9% through graphene. In eight, denser k-points moved the work by under 1%. The structure is far less sure. Nearly tied forms have differed twofold in resistance. In ten such joins a repeat of 1.6 to 2 times the area, with nearly the same amount, changed the resistance by a median 11% and by up to 33%. It changed the work by a median 11% and by up to 43%, except that the weakest join's doubled. Those changes include any misses of the searches. In 12 drawn at random, a search of twice the effort from another seed ended over 0.01 J/m² lower twice and higher twice, by up to 0.09 J/m² (about 4% of a typical work). ", "limits": "A join with foreign atoms is in the lowest form that was found with the conductors' faces free to rearrange, and not as a process would leave it. Leads of one conductor are aligned or twinned, so their clean join has no ordinary grain boundary and little or no resistance, whereas two conductors' has its own. The repeat is too small for wide islands. Semilocal functionals can make an oxide or a halide conduct too well."}, "layers_in_r²SCAN": {"lower Cu": {"crystal": "fcc", "surface_cells": 12, "principal_strains_in_the_plane_percent": [0.0, 0.0], "strain_along_the_normal_percent": 0.0}, "O": {"atoms": {"O": 5}, "atoms_per_nm2": 7.5, "range_of_their_heights_A": 0.05}, "upper Cu": {"crystal": "fcc", "surface_cells": 12, "principal_strains_in_the_plane_percent": [0.0, 0.0], "strain_along_the_normal_percent": 0.0, "least_angle_between_its_closest_rows_and_those_of_the_crystal_below_deg": 0, "orientation": "the lower lead's"}, "the_conductor's_atoms_at_the_join_beyond_two_perfect_faces": 0}, "resistance": {"by_method": {"r²SCAN": {"specific_resistance_fOhm_m2": 1.27, "conductance_per_fOhm_m2": 0.4607, "perfect_crystal's_ballistic_conductance_per_fOhm_m2": 1.12, "percent_of_channels_reflected": 58.7, "change_in_the_resistance_on_every_other_k_point_percent": 1.2}, "PBEsol": {"specific_resistance_fOhm_m2": 1.19, "conductance_per_fOhm_m2": 0.4788, "perfect_crystal's_ballistic_conductance_per_fOhm_m2": 1.11, "percent_of_channels_reflected": 57.0, "change_in_the_resistance_on_every_other_k_point_percent": 1.3}, "LAK": {"specific_resistance_fOhm_m2": 1.32, "conductance_per_fOhm_m2": 0.4523, "perfect_crystal's_ballistic_conductance_per_fOhm_m2": 1.12, "percent_of_channels_reflected": 59.5, "change_in_the_resistance_on_every_other_k_point_percent": 0.9}}, "range_across_methods_as_percent_of_their_mean": 9.9, "what_it_adds_to_a_via_of_10_by_10_nm_in_r²SCAN_ohm": 12.7}, "adhesion": {"the weakest cut": {"work_of_separation_J_m2": {"r²SCAN": 1.55, "PBEsol": 1.49, "RPBE": 0.67}, "O_atoms_on_each_half": {"lower": 2, "upper": 3}, "outer_layers_of_each_relaxed_half_ending_at_its_face": {"lower": "12 Cu / 12 Cu / 2 O", "upper": "12 Cu / 12 Cu / 3 O"}, "work_functions_of_the_parted_faces_in_r²SCAN_eV": {"lower half": 5.43, "upper half": 5.72}}}, "the_last_work_in_two_codes_by_r²SCAN_on_the_relaxation's_k_points_J_m2": {"VASP": 1.57, "our DFT code": 1.57}, "other_low_forms": [{"upper_lead's_orientation": "turned by 180° about the normal from the given form's", "r²SCAN_energy_over_the_given_form_J_m2": 0.019, "r²SCAN_specific_resistance_fOhm_m2": 1.3}, {"upper_lead's_orientation": "turned by 180° about the normal from the given form's", "r²SCAN_energy_over_the_given_form_J_m2": 0.02, "r²SCAN_specific_resistance_fOhm_m2": 1.54}], "bonds_and_charges_in_r²SCAN": {"O": {"its_atoms": {"O": {"atoms": 5, "mean_bader_charge_e": -1.15}}, "their_neighbours": {"O-O": {"shortest_A": 2.7}, "O-Cu": {"shortest_A": 1.94, "within_2.38_A": {"for_each_atom": 6.0, "mean_A": 2.05}}}, "the_leads'_atoms_that_it_touches_beyond_that_range": {"Cu": {"atoms": 20, "mean_bader_charge_e": 0.27}}}, "the leads' deeper relaxed planes": {"lower Cu": {"Cu": {"atoms": 24, "mean_bader_charge_e": 0.01}}, "upper Cu": {"Cu": {"atoms": 24, "mean_bader_charge_e": 0.01}}}, "net_bader_charge_e_per_nm2": {"O": -8.6}}, "notes": ["From the bottom up, the repeat's layers of atoms around the O are 12 Cu / 12 Cu / 5 O / 12 Cu / 12 Cu, with 2.1, 1.3, 1.3 and 2.1 Å between their mean heights. The plane there that the fewest bonds between the leads' atoms cross has 14% as many as in the lower crystal, counting a bond as fading from 2.6 to 2.91 Å."], "structure": {"about": "The relaxed slab. Its first 24 atoms and its next 24 are perfect crystal, which the lower and the upper lead continue.", "cell_A": [[8.7589, 0.0, 0.0], [-4.3794, 7.5854, 0.0], [0.0, 0.0, 33.0]], "atoms_A": [["Cu", -2.92, 5.057, 8.564], ["Cu", 1.46, 0.0, 8.564], ["Cu", 1.46, 2.528, 8.564], ["Cu", 1.46, 5.057, 8.564], ["Cu", 5.839, 0.0, 8.564], ["Cu", 5.839, 2.528, 8.564], ["Cu", -0.73, 3.793, 8.564], ["Cu", -0.73, 6.321, 8.564], ["Cu", 3.65, 1.264, 8.564], ["Cu", 3.65, 3.793, 8.564], ["Cu", 3.65, 6.321, 8.564], ["Cu", -0.73, 1.264, 8.564], ["Cu", -3.65, 6.321, 6.5], ["Cu", 0.73, 1.264, 6.5], ["Cu", 0.73, 3.793, 6.5], ["Cu", 0.73, 6.321, 6.5], ["Cu", 5.109, 1.264, 6.5], ["Cu", 5.109, 3.793, 6.5], ["Cu", -1.46, 5.057, 6.5], ["Cu", 2.92, 0.0, 6.5], ["Cu", 2.92, 2.528, 6.5], ["Cu", 2.92, 5.057, 6.5], ["Cu", 7.299, 0.0, 6.5], ["Cu", -1.46, 2.528, 6.5], ["Cu", 2.882, 2.593, 23.59], ["Cu", 2.882, 5.121, 23.59], ["Cu", 7.261, 0.064, 23.59], ["Cu", -1.497, 2.593, 23.59], ["Cu", -1.497, 5.121, 23.59], ["Cu", 2.882, 0.064, 23.59], ["Cu", 5.072, 1.328, 23.59], ["Cu", 5.072, 3.857, 23.59], ["Cu", -3.687, 6.385, 23.59], ["Cu", 0.692, 1.328, 23.59], ["Cu", 0.692, 3.857, 23.59], ["Cu", 0.692, 6.385, 23.59], ["Cu", 3.612, 1.328, 25.655], ["Cu", 3.612, 3.857, 25.655], ["Cu", 3.612, 6.385, 25.655], ["Cu", -0.767, 1.328, 25.655], ["Cu", -0.767, 3.857, 25.655], ["Cu", -0.767, 6.385, 25.655], ["Cu", 5.802, 0.064, 25.655], ["Cu", 5.802, 2.593, 25.655], ["Cu", -2.957, 5.121, 25.655], ["Cu", 1.422, 0.064, 25.655], ["Cu", 1.422, 2.593, 25.655], ["Cu", 1.422, 5.121, 25.655], ["Cu", -0.759, 1.331, 14.791], ["Cu", -0.743, 3.799, 14.979], ["Cu", -0.746, 6.243, 14.844], ["Cu", 3.662, 1.275, 14.641], ["Cu", 3.687, 3.862, 14.685], ["Cu", 3.65, 6.285, 14.629], ["Cu", -2.894, 7.508, 14.706], ["Cu", 1.399, 2.55, 14.703], ["Cu", 1.419, 5.095, 14.641], ["Cu", 5.899, 0.007, 14.612], ["Cu", 5.929, 2.552, 14.772], ["Cu", -2.887, 5.059, 14.933], ["Cu", -1.432, 2.533, 12.754], ["Cu", -1.44, 5.051, 12.791], ["Cu", -1.438, 7.576, 12.679], ["Cu", 2.921, 2.534, 12.651], ["Cu", 2.933, 5.059, 12.646], ["Cu", 7.319, 0.013, 12.645], ["Cu", 0.748, 1.251, 12.684], ["Cu", 0.717, 3.78, 12.684], ["Cu", 0.727, 6.322, 12.655], ["Cu", 5.127, 1.296, 12.646], ["Cu", 5.127, 3.806, 12.709], ["Cu", -3.606, 6.294, 12.684], ["Cu", -2.173, 3.796, 10.672], ["Cu", -2.17, 6.31, 10.63], ["Cu", 2.199, 1.26, 10.605], ["Cu", 2.187, 3.795, 10.61], ["Cu", 2.196, 6.323, 10.602], ["Cu", 6.585, 1.277, 10.613], ["Cu", 0.002, 2.522, 10.629], ["Cu", -0.002, 5.054, 10.632], ["Cu", 4.388, 0.007, 10.612], ["Cu", 4.388, 2.543, 10.608], ["Cu", 4.392, 5.056, 10.61], ["Cu", -4.363, 7.577, 10.623], ["Cu", 0.682, 6.313, 17.515], ["Cu", 5.128, 1.316, 17.482], ["Cu", 5.118, 3.908, 17.376], ["Cu", 5.097, 6.312, 17.336], ["Cu", 0.619, 1.373, 17.445], ["Cu", 0.602, 3.865, 17.319], ["Cu", 2.9, 5.157, 17.535], ["Cu", 7.203, 0.068, 17.544], ["Cu", -1.495, 2.61, 17.228], ["Cu", -1.513, 5.092, 17.173], ["Cu", -1.525, 7.568, 17.448], ["Cu", 2.885, 2.582, 17.512], ["Cu", 1.4, 5.104, 19.5], ["Cu", 5.784, 0.058, 19.516], ["Cu", 5.799, 2.59, 19.448], ["Cu", -2.963, 5.13, 19.392], ["Cu", 1.396, 0.069, 19.463], ["Cu", 1.402, 2.599, 19.475], ["Cu", 3.626, 3.841, 19.505], ["Cu", 3.612, 6.377, 19.509], ["Cu", -0.792, 1.367, 19.474], ["Cu", -0.784, 3.864, 19.366], ["Cu", -0.809, 6.365, 19.471], ["Cu", 3.592, 1.31, 19.505], ["Cu", 2.149, 3.852, 21.542], ["Cu", 2.144, 6.379, 21.555], ["Cu", 6.524, 1.331, 21.545], ["Cu", -2.23, 3.863, 21.482], ["Cu", -2.247, 6.383, 21.524], ["Cu", 2.137, 1.329, 21.549], ["Cu", 4.343, 2.584, 21.547], ["Cu", 4.348, 5.119, 21.541], ["Cu", -0.049, 0.074, 21.53], ["Cu", -0.052, 2.607, 21.524], ["Cu", -0.055, 5.113, 21.524], ["Cu", 4.329, 0.052, 21.547], ["O", 0.213, 7.5, 16.053], ["O", 2.169, 4.057, 16.102], ["O", 4.089, 7.49, 16.087], ["O", 4.473, 2.612, 16.067], ["O", 2.099, 1.249, 16.079]]}, "run_times": ["r²SCAN relaxation of a bulk crystal, in our DFT code (1 atoms): 5 s on 8 vCPUs (AMD EPYC).", "r²SCAN relaxation of the bulk crystals on their common plane lattice, in our DFT code (1 atoms): 9 s on 8 vCPUs (AMD EPYC).", "search for the stack's forms with the learned potentials PET-MAD-XS and PET-MAD, 4 runs (125 atoms): 1,007 to 2,344 s each on 16 vCPUs (AMD EPYC, Intel Xeon).", "r²SCAN relaxation of the stack, in our DFT code, 15 runs (122 to 125 atoms): 17 to 38 s each on one H200.", "r²SCAN single point of a strained bulk crystal, in our DFT code (1 atoms): 13 s on 8 vCPUs (AMD EPYC).", "r²SCAN single point, in our DFT code, 5 runs (62 to 125 atoms): 31 to 57 s each on one H200.", "search for the weakest cut with the learned potentials PET-MAD-XS and PET-MAD, 2 runs (125 atoms): 227 to 481 s each on 16 vCPUs (AMD EPYC).", "r²SCAN relaxation of one of the parted halves, in our DFT code, 12 runs (61 to 64 atoms): 9 to 15 s each on one H200.", "PBEsol relaxation of a bulk crystal, in our DFT code (1 atoms): 4 s on 8 vCPUs (AMD EPYC).", "PBEsol single point, in our DFT code, 3 runs (62 to 125 atoms): 17 to 32 s each on one H200.", "RPBE relaxation of a bulk crystal, in our DFT code (1 atoms): 5 s on 8 vCPUs (AMD EPYC).", "RPBE single point, in our DFT code, 2 runs (62 to 125 atoms): 18 to 33 s each on one H200.", "RPBE single point, in our DFT code (63 atoms): 20 s on one H100.", "r²SCAN transmission in our DFT code, 3 runs (245 atoms): 110 to 120 s each on one H200.", "PBEsol transmission in our DFT code (245 atoms): 96 s on one H200.", "LAK transmission in our DFT code (245 atoms): 121 s on one H200."]}